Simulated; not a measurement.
{"formula": "Ba3AlAs3", "space_group": "Cmce", "property": "Bader charges", "method": {"name": "r²SCAN+rVV10, with Bader's analysis of the density", "program": "our DFT code", "known_error": "In our tests on over 100 crystals, our DFT code's and VASP's mean charges of an element differed by 0.01 e in the median, and by about 0.3 e at most, in perchlorates, where our DFT code's match a calculation with all the electrons."}, "notes": ["Sites are numbered by element in the order of the structure's list, and are given only where an element's atoms differ by 0.05 e or more.", "A Bader charge is not an oxidation state: in a salt it's usually smaller, and in an alloy it also counts how the atoms share the space.", "Our own script averages the atoms' charges, and gives any maximum of the density on a bond between two like atoms of a non-metal or metalloid to those atoms."], "caution": "The crystal's structure or ground state is in some doubt; see the notes after the results.", "values": {"mean_charges_e": {"Ba": 1.32, "Al": 1.9, "As": -1.96}, "charges_of_unlike_sites_e": {"As1": -2.01, "As2": -1.93}, "mean_basin_volumes_Å3": {"Ba": 29.9, "Al": 7.7, "As": 43.2}}, "structure": {"cell": {"a": 19.843, "b": 6.876, "c": 13.301}, "sites": [["Ba", "8f", 0, 0.1682, 0.1538], ["Ba", "16g", 0.1756, 0.1862, 0.87], ["Al", "8d", 0.4173, 0, 0], ["As", "8f", 0, 0.2043, 0.4046], ["As", "16g", 0.1564, 0.19, 0.6181]], "relaxed_in": "r²SCAN+rVV10", "starting_structure": "a measured one from the Crystallography Open Database"}, "ground_state": {"method": "r²SCAN+rVV10", "program": "our DFT code", "energy_above_hull_meV_per_atom": 0, "magnetic_order": "none"}, "notes_on_the_results": {"notes": ["The remaining notes are on the crystal's structure and ground state.", "Learned potentials relaxed some other structures of this formula and put them higher, and DFT didn't calculate them, so one may still be lower.", "At its size, the gap in r²SCAN+rVV10 is typically 20 to 40% too narrow, by our tests, and can be under half the real one."]}, "run_times": {"this_property": ["Our DFT code, r²SCAN+rVV10 single point with Bader charges (28 atoms, 48 k-points): 30 s on 16 vCPUs (AMD EPYC)."]}}